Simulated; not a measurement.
{"formula": "Ta4VRu3", "space_group": "P4/mmm", "property": "Mössbauer parameters", "of": {"nucleus": "99Ru"}, "method": {"name": "r²SCAN", "program": "dft", "known_error": "In our tests its isomer shifts missed 11 measured ones by 0.06 mm/s on average, of a range of 1.9."}, "notes": ["The parameters are for atoms at rest. Velocities are for the γ ray of 89.4 keV. The coupling is eQVzz, for the excited level's tabulated quadrupole moment Q of +231 mb (Stone, IAEA, INDC(NDS)-0833, 2021). A site's number counts its element's sites in the structure's order.", "The isomer shift is against Ru metal, from the density at the nucleus by a straight line that is fitted to the measured shifts of 11 sites. Four of those are complex ions, which we calculated in salts of our own choice. We haven't compared this nucleus's calculated couplings with measured ones.", "Spin–orbit coupling is left out, which can move the gradients at and beside Ta. In our tests it moved some heavy elements' by next to nothing, and Bi's in Bi₂Se₃ by over half."], "caution": "The crystal's structure or ground state is in some doubt; see the notes after the results.", "values": {"sites": {"Ru1": {"isomer_shift_mm_per_s": -0.01, "quadrupole_coupling_mm_per_s": -0.62, "Vzz_1e21_V_per_m2": -8.03, "asymmetry": 0, "Vzz_axis": "along c"}, "Ru2": {"isomer_shift_mm_per_s": 0.16, "quadrupole_coupling_mm_per_s": 0.67, "Vzz_1e21_V_per_m2": 8.7, "asymmetry": 0, "Vzz_axis": "along c"}, "Ru3": {"isomer_shift_mm_per_s": -0.05, "quadrupole_coupling_mm_per_s": 0.16, "Vzz_1e21_V_per_m2": 2.09, "asymmetry": 0, "Vzz_axis": "along c"}}, "mean_isomer_shift_mm_per_s": 0.03}, "structure": {"cell": {"a": 4.445, "c": 6.307}, "sites": [["Ta", "4i", 0, 0.5, 0.2447], ["V", "1a", 0, 0, 0], ["Ru", "1b", 0, 0, 0.5], ["Ru", "1c", 0.5, 0.5, 0], ["Ru", "1d", 0.5, 0.5, 0.5]], "relaxed_in": "r²SCAN", "starting_structure": "a guess, made by putting other elements into another crystal's structure, and relaxing or resizing it with learned potentials"}, "ground_state": {"method": "r²SCAN", "program": "dft", "energy_above_hull_meV_per_atom": 5, "magnetic_order": "none"}, "notes_on_the_results": {"notes": ["By Löwdin's projections, Ru1's d orbitals hold 7.32 electrons, and dxy + dx²−y² − (dxz + dyz)/2 − dz² is 0.00, with z along the axis of Vzz; Ru2's d orbitals hold 7.26 electrons, and dxy + dx²−y² − (dxz + dyz)/2 − dz² is +0.01, with z along the axis of Vzz; Ru3's d orbitals hold 7.37 electrons, and dxy + dx²−y² − (dxz + dyz)/2 − dz² is +0.05, with z along the axis of Vzz. These counts move charge from anions to cations, so they compare only between sites with like neighbours, and to about 0.03 electron. A positive imbalance makes Vzz more positive, but uneven p orbitals, which aren't counted, often outweigh it.", "The remaining notes are on the crystal's structure and ground state.", "Learned potentials relaxed some other structures of this formula and put them higher, and DFT didn't calculate them, so one may still be lower."]}, "run_times": {"this_property": ["r²SCAN single point with electric field gradients (8 atoms, 2,916 k-points): 14 s on 16 vCPUs (AMD EPYC).", "r²SCAN single point with electric field gradients (8 atoms, 1,372 k-points): 40 s on 4 vCPUs (AMD EPYC).", "r²SCAN single point (8 atoms, 720 k-points): 22 s on 4 vCPUs (AMD EPYC).", "Together these used 7.9 vCPU-minutes."]}}